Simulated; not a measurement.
{"formula": "ThCu5Sn", "space_group": "Pnma", "property": "relaxed structure and formation energy", "method": {"name": "r²SCAN", "program": "our DFT code", "known_error": "On alloys and other crystals with few anions or none in our tests, it missed measured formation enthalpies by 0.05 eV per atom and volumes by 1.5% on average. Its competing phases and elements may have used any of our builds. Put on one zero, their energies agreed within 0.13 meV per atom in nine of ten, but about one magnetic run in fifty ended in another state."}, "notes": ["A learned potential took the relaxation's first steps, and DFT finished it. No distortion of lower symmetry was looked for, except any that an order of spins or orbitals brings, so the crystal may be unstable against one.", "The values with spin–orbit coupling rest on a further run, with no atom moved. All the others leave it out. In our tests on ThN and ThTe, the coupling raised the formation energy by 0.01 eV per atom in our DFT code, but by 0.06 and 0.03 in VASP.", "The hull is built from a list of measured and predicted phases of these elements, in the same method. Most of those were relaxed by a learned potential and then loosely by DFT, which in a few left the potential's cell as it was.", "In our tests the cohesive energies of 22 transition metals missed by 0.4 eV per atom on average, and a compound carries its elements' errors in proportion.", "In our tests the cohesive energies of Th to Cm missed by up to 1 eV per atom.", "The states at the Fermi level are averaged over about 0.1 eV.", "A label such as Cu1 counts that element's sites, in the structure's order.", "The formation energy is relative to fcc Th, fcc Cu and grey Sn.", "Our list of phases has no other structure of this formula, so none was compared.", "r²SCAN puts grey tin, the reference for Sn, about 0.1 eV per atom too far below white tin, the metal (against the real difference in Mehl et al., arXiv:2010.07168). So a metal's formation energy can be about 0.1 eV too high for each Sn atom, as our fit to measured intermetallics also finds, with a wide scatter. That changes its energy above the hull only where elemental Sn is a competing phase.", "Thorium has no stable isotope, so this crystal is radioactive."], "values": {"formation_energy_eV_per_atom": -0.235, "energy_above_hull_meV_per_atom": 3, "cohesive_energy_eV_per_atom": 4.33, "band_gap_eV": 0.0, "states_at_fermi_level_per_eV_per_atom": 0.29, "unenhanced_sommerfeld_coefficient_mJ_per_K2_per_mol_of_atoms": 0.69, "density_g_per_cm3": 10.01, "volume_Å3_per_atom": 15.85, "magnetic_order": "none", "formation_energy_with_spin_orbit_eV_per_atom": -0.238, "band_gap_with_spin_orbit_eV": 0.0, "states_at_fermi_level_with_spin_orbit_per_eV_per_atom": 0.29, "dimensions_of_bonding": 3, "is_polar": false, "nearest_neighbours_Å": {"Cu–Cu": 2.51, "Cu–Sn": 2.68, "Th–Cu": 2.85}, "neighbours": {"Th": "15 Cu at 2.85 to 3.35 Å and 4 Sn (1 at 3.32, 1 at 3.33 and 2 at 3.42 Å)", "Cu1": "5 Cu (4 at 2.52 to 2.58 and 1 at 3.06 Å), 3 Sn (1 at 2.68 and 2 at 3.07 Å) and 3 Th (2 at 2.99 and 1 at 3.16 Å)", "Cu2": "7 Cu at 2.52 to 2.58 Å, 2 Sn at 2.82 Å and 3 Th (2 at 3.27 and 1 at 3.35 Å) [icosahedron]", "Cu3": "8 Cu (5 at 2.51 to 2.53 and 3 at 2.88 to 3.06 Å), 3 Th (1 at 2.85 and 2 at 2.92 Å) and 1 Sn at 2.90 Å", "Cu4": "7 Cu at 2.51 to 2.55 Å, 2 Sn at 2.77 and 2.80 Å and 3 Th (1 at 3.22, 1 at 3.26 and 1 at 3.33 Å) [icosahedron]", "Sn": "10 Cu at 2.68 to 3.07 Å and 4 Th (1 at 3.32, 1 at 3.33 and 2 at 3.42 Å)"}, "lowest_mixture_of_other_formulas": [{"formula": "Cu", "share_of_atoms": 0.393}, {"formula": "Th3Cu3Sn4", "space_group": "I-43d", "share_of_atoms": 0.357, "formation_energy_eV_per_atom": -0.573, "structure_is_from": "Alexandria"}, {"formula": "ThCu6", "space_group": "Pnma", "share_of_atoms": 0.25, "formation_energy_eV_per_atom": -0.135, "structure_is_from": "the Materials Project"}], "energy_above_that_mixture_meV_per_atom": 3}, "structure": {"cell": {"a": 8.295, "b": 5.062, "c": 10.567}, "sites": [["Th", "4c", 0.2495, 0.25, 0.0566], ["Cu", "4c", 0.0688, 0.25, 0.6073], ["Cu", "4c", 0.3216, 0.25, 0.7449], ["Cu", "4c", 0.42, 0.25, 0.5184], ["Cu", "8d", 0.0727, 0.5014, 0.8133], ["Sn", "4c", 0.1351, 0.25, 0.3587]], "relaxed_in": "r²SCAN", "before_relaxation": {"source": "a calculated one from the Materials Project", "space_group": "Pnma", "cell": {"a": 8.306, "b": 5.054, "c": 10.565}, "sites": [["Th", "4c", 0.2495, 0.25, 0.0564], ["Cu", "4c", 0.0682, 0.25, 0.6077], ["Cu", "4c", 0.3209, 0.25, 0.7454], ["Cu", "4c", 0.4203, 0.25, 0.5187], ["Cu", "8d", 0.0722, 0.5014, 0.8137], ["Sn", "4c", 0.1348, 0.25, 0.3586]]}}, "notes_on_the_results": {"notes": ["The relaxed crystal is itself among the listed phases, one from the Materials Project, and the Materials Project or the COD lists a sample in its space group.", "No lower state came from starting with parallel spins."]}, "run_times": {"relaxation_and_ground_state": ["The learned potential PET-MAD, first guess at the structure, which DFT may not use (28 atoms): 10 s on 4 vCPUs (Intel Xeon).", "Our DFT code, r²SCAN single point (28 atoms, 24 k-points, spin-polarised): 85 s on 4 vCPUs (Intel Xeon).", "Our DFT code, r²SCAN single point, 4 runs (28 atoms): from 8 s (90 k-points, light settings) to 39 s (90 k-points, spin-polarised, light settings) on 16 vCPUs, summing to 99 s.", "Our DFT code, r²SCAN relaxation (28 atoms, 96 k-points, 5 steps): 48 s on 16 vCPUs (Intel Xeon).", "Our DFT code, r²SCAN single point with band energies (28 atoms, 108 k-points, bands at 116 k-points): 85 s on 16 vCPUs (Intel Xeon).", "Our DFT code, r²SCAN single point with density of states (28 atoms, 54 k-points, 432-point k-mesh for the density of states): 23 s on 16 vCPUs (AMD EPYC).", "Our DFT code, r²SCAN+SOC single point with density of states (28 atoms, 54 k-points, 432-point k-mesh for the density of states): 1.7 min on 16 vCPUs (AMD EPYC).", "Together these used 1.7 vCPU-hours."]}}